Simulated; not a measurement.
{"formula": "La5AgAl4", "space_group": "P4/mmm", "property": "orbital make-up of the electronic states", "method": {"name": "r²SCAN, with Löwdin's projections of the states", "program": "our DFT code", "known_error": "In our tests on 61 crystals, our DFT code and VASP agreed within 0.05 eV on a centre and 1 point on a share nine times in ten, but another choice of orbitals often changes a share by 10 to 60% of itself, and typically moves a centre by 0.1 eV, or by 0.3 for an early metal's d and 0.7 for a metal's p."}, "notes": ["Our DFT code projects the states on free atoms' orbitals, made orthogonal by Löwdin's method, and our own script averages over energy, so counts and shares are approximate.", "A shell's centre is the mean energy of the middle 80% of its filled states, over all its element's atoms, and its marks are the means around their 10% and 90% points. Its count includes its share of the bonds, so a formally empty shell has one too.", "Energies are from the Fermi level, and states are counted down to −12 eV, or −17 for La 5d and Al 3p. A shell may have gaps between its marks, so its centre is a mean and needn't be a level. Weight in a distant band can pull a mark far out, and the centre too.", "Densities of states are of both spins, and are converged to about 5%, except beside narrow peaks and in dips. Those at the Fermi level are averaged over about 0.1 eV, so beside a steep edge they take in its tail.", "The rest of the states lies in shells that aren't named, such as most elements' outer s, or in no orbital, as between the atoms. Most metals' empty p shells aren't projected on, so their neighbours' counts and shares take in part of that weight.", "The d shell of La is wide enough to take in part of the neighbours' states, so its weight in the filled states and at the Fermi level can be too high.", "The f shell of La is empty in the free atom, so its count is mixed in from other states, and its weight in the filled states and at the Fermi level depends much on the projection."], "structure": {"cell": {"a": 3.776, "c": 19.447}, "sites": [["La", "1a", 0, 0, 0], ["La", "2g", 0, 0, 0.198], ["La", "2g", 0, 0, 0.3963], ["Ag", "1d", 0.5, 0.5, 0.5], ["Al", "2h", 0.5, 0.5, 0.0986], ["Al", "2h", 0.5, 0.5, 0.2995]], "relaxed_in": "r²SCAN", "starting_structure": "a calculated one from the Alexandria database"}, "values": {"filled_shells": {"La 5d": {"electrons_per_atom": 2.3, "centre_eV": -1.82, "lower_mark_eV": -4.8, "upper_mark_eV": -0.3}, "La 4f": {"electrons_per_atom": 0.1, "centre_eV": -1.05, "lower_mark_eV": -3.6, "upper_mark_eV": -0.2}, "Ag 4d": {"electrons_per_atom": 9.8, "centre_eV": -4.92, "lower_mark_eV": -5.2, "upper_mark_eV": -4.6}, "Al 3p": {"electrons_per_atom": 1.9, "centre_eV": -1.49, "lower_mark_eV": -3.5, "upper_mark_eV": -0.4}}, "states_at_the_fermi_level_per_eV_per_atom": 0.5, "mean_states_per_eV_per_atom_in_ranges_from_the_fermi_level": {"−1.5 to 0 eV": 0.74, "−0.3 to 0 eV": 0.63, "0 to 0.3 eV": 0.47, "0 to 1.5 eV": 1.11}, "shares_at_the_fermi_level_percent": {"La 5d": 56, "Al 3p": 23, "La 4f": 8, "Ag 4d": 1, "the rest": 11}, "states_at_the_fermi_level_per_eV_per_atom_of_its_element": {"La 5d": 0.57, "La 4f": 0.079, "Ag 4d": 0.06, "Al 3p": 0.29}}, "ground_state": {"method": "r²SCAN", "program": "our DFT code", "energy_above_hull_meV_per_atom": 69, "magnetic_order": "none"}, "notes_on_the_results": {"notes": ["Within 1.5 eV of the Fermi level the density of states, per eV and atom and averaged over about 0.1 eV, is highest (1.86) at +0.90 eV. Within 1.5 eV of the Fermi level it is lowest (0.45) at +0.35 eV."]}, "run_times": {"this_property": ["Our DFT code, r²SCAN single point with density of states (10 atoms, 300 k-points, 1,156-point k-mesh for the density of states): 18 s on 16 vCPUs (AMD EPYC)."]}}